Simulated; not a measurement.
{"subject": "Diffusion of one Mo adatom on Ir(111) with a quarter monolayer of I", "series": ["Adatoms on Ir(111) with a quarter monolayer of I, in which the adatom changes", "Mo adatoms on Ir(111), with a quarter monolayer of an adsorbate, in which the adsorbate changes"], "substrate": "The cell has Ir₆₄I₄ and one adatom, in 10.84 × 10.84 Å at 60°, and is 24.1 Å high. It was cut from the fcc crystal (a = 3.834 Å in r²SCAN+rVV10), with close-packed rows along x, and its lowest 32 atoms are held. The added element's arrangement is a chosen model, p(2×2) and begun in the fcc hollows, and wasn't compared with others, such as mixed, clustered or misfitted ones. The clean slab was relaxed in each semilocal method, also from one random shake, which found nothing lower by over 0.02 eV. The lowest site's slab was also relaxed without its adatom. That found nothing lower in r²SCAN+rVV10 and RPBE. It ended under that clean slab, by 0.05 eV in PBEsol (with atoms moved by up to 1.6 Å). So there adsorption energies count from that reconstructed layer, which this cell's size may select, and whose arrangement the site may or may not share. The clean surface's other values, the changes from it and the names of places are of the first structure. No other reconstruction was tried, whatever the real face does.", "method": {"r²SCAN+rVV10": "Plane-wave PAW in the DFT code, with a cutoff of 570 eV (the middle of a smooth one), 3 × 3 k-points centred on Γ, Gaussian smearing of 0.15 eV extrapolated to zero, and a dipole correction. Sites and saddles were run without spin, unless a test of each found a lower magnetic state. Each site and saddle is converged to 0.03 eV/Å on DFT's own forces, and each saddle's DFT curvature along its path is negative or nearly zero, unless a doubt says otherwise. Forces had an SCF tolerance of 1e-6 eV an atom, which is looser than the default. Each energy had the default, and the program's search for lower electronic states. In a magnetic slab that search keeps the order of the slab's moments.", "PBEsol": "Converged in the same way at its own lattice constant (-0.1%), with a cutoff of 420 eV. Its points began at r²SCAN+rVV10's, and it had no search of its own for other sites or paths.", "RPBE": "Converged in the same way at its own lattice constant (+1.4%), with a cutoff of 420 eV. r²SCAN+rVV10's points didn't give its barriers, so it had a search of its own, from those paths.", "search": "The learned potential PET-MAD-S v1.6.0 and then PET-OMAD-S v1.0.0, corrected to this case's 82 r²SCAN+rVV10 points, proposed the structures. From 10 unlike places it found 5 sites and traced 29 paths between sites. Exchange with the surface's atoms isn't covered. Every energy here is DFT's, but which sites a saddle joins, and the stability of each point in other directions, rest on that corrected potential.", "left_out": "The energies have no zero-point or thermal part, and no spin–orbit coupling. The cell is neutral, and the surface has no defects but those named."}, "known_errors": ["No measurement on a strained, capped, alloyed or partly covered metal was compared. Against 87 measured barriers on flat faces, mostly of metals, r²SCAN+rVV10's median error is 26% (0.08 eV), more often too high than too low, which misses our mark of 20%. Between cases that share an adatom or a substrate and differ by over 0.1 eV, it has the right order in 169 of 186 pairs, with a mean error of 47% of the mean difference. The measurements have errors too, and those of different laboratories sometimes differ severalfold. On the 67 that all three have, the median errors are 25% in r²SCAN+rVV10, 26% in PBEsol and 19% in RPBE.", "Against 26 measured adsorption energies of metal atoms, nearly all on metals, r²SCAN+rVV10's median error is 26% (0.53 eV; always guessing the measured median gives 15%), and it binds too strongly in 21. That misses our mark of 10%.", "A harder search from other starts, begun on another potential, was made for 24 random cases of this sort. It changed none of 31 barriers by over 0.03 eV, and 2 more had a value in only one of the searches. Rearranged structures are only met by chance, and it met one over 0.1 eV below the usual search's lowest in 1 of those cases. In one its lowest site was 1.6 eV (20%) higher.", "In 15 random cases on flat metals, two more layers with a finer k-mesh and more vacuum changed barriers by a mean of 0.01 eV (2% of their mean size) and at most 0.03 eV, and adsorption energies by a mean of 0.04 eV (1% or less of their mean size) and at most 0.14 eV. In 1 case the larger cell gave no barrier. In one more the two cells' lowest sites were unlike structures, 2.8 eV apart.", "In 11 random cases on flat metals, a wider cell changed barriers by a mean of 0.01 eV (3% of their mean size) and at most 0.07 eV, and adsorption energies by a mean of 0.04 eV (1% of their mean size) and at most 0.11 eV. In one more the two cells' lowest sites were unlike structures, 1.1 eV apart."], "meanings": "An adsorption energy is from the clean slab and the free atom, and is negative where the atom binds. A barrier for hopping is the highest saddle on the lowest route that was found from the adatom's lowest site to a copy of it, less that site's energy. A structure counts as rearranged, and not as a site, if an atom of the slab has left its place, or if the adatom lies over 2 Å below where it would touch the slab from above (by covalent radii). The capping I isn't counted in that height, so a site may lie between the caps or under them. At a site the I may have moved to the next hollow, but not off the slab.", "doubts": ["Some of these results are doubtful; see the notes after them."], "energies_eV": {"barrier for hopping, in the easiest direction": {"r²SCAN+rVV10": 0.604, "PBEsol": 0.579}, "adsorption energy": {"r²SCAN+rVV10": -5.335, "PBEsol": -6.177}}, "not_found": ["RPBE has no barrier for hopping in the easiest direction, as the paths that were tried lead down into a rearranged structure.", "The adsorption energy isn't given in RPBE. Near r²SCAN+rVV10's site it converged to -5.24 eV, in a structure that its search didn't count as a site, and the lowest one that it did count has -4.81 eV."], "agreement_between_methods": ["The barrier for hopping spans 0.025 eV among these 2 methods, or 4% of their mean size.", "The adsorption energy spans 0.842 eV among these 2 methods, or 15% of their mean size.", "They agree on the sign of each energy that more than one of them gives."], "rates_per_second": {"about": "At 25, 100, 250 and 400 °C, for crossing one copy of that saddle from the site that its barrier counts from, by transition-state theory with no tunnelling or recrossing. The prefactors haven't been checked against measurements, and an error of 0.1 eV in a barrier changes a rate 49-fold at 25 °C and 5.6-fold at 400 °C.", "hopping, in the easiest direction": {"prefactor": "6.2e12, 7.8e12, 1.1e13, 1.4e13 (assumed to be kT/h, so these rates may be tenfold off or more)", "r²SCAN+rVV10": "3.8e2, 5.4e4, 1.7e7, 4.2e8", "PBEsol": "1.0e3, 1.2e5, 2.9e7, 6.5e8", "fastest_over_slowest": "2.6, 2.2, 1.7, 1.5"}}, "routes_in_r²SCAN+rVV10": {"barrier for hopping, in the easiest direction": "Routes of this height span the whole plane. On the corrected potential one of them has 6 moves, of 0.2, 1.1, 1.8, 1.1, 0.2 and 1.4 Å, and advances by (-2.7, 4.7) Å. A move of under 0.3 Å is the surface's own rearrangement, such as a dimer's flip. At its highest saddle it is mostly the surface's atoms that move."}, "sites_and_saddles_in_r²SCAN+rVV10": {"lowest site": {"nearest_neighbours_A": "1 Ir at 2.31, 1 Ir at 2.32, 2 I at 2.67", "height_over_the_clean_slab's_outermost_atom_A": -0.35, "most_displaced_atom_of_the_slab": "I, by 1.66 Å, with its neighbours 1 Mo at 2.67, 1 Ir at 2.80 Å", "adatom's_Bader_charge_e": 1.05, "adatom's_Hirshfeld_moment_muB": 0.0, "change_in_the_work_function_eV": 0.13, "atoms_around_the_adatom_A": "Mo 0.00 0.00 0.00; Ir 0.70 -1.28 -1.79; Ir -0.77 1.22 -1.81; I -2.17 -1.14 1.04; I 2.20 1.12 1.02; Ir 2.07 1.18 -1.78; Ir -2.10 -1.19 -1.80; Ir -0.70 -3.51 -1.89; Ir 0.68 3.53 -1.89; Ir 3.39 -1.18 -1.92; Ir -3.44 1.17 -1.91; Ir 0.67 0.39 -4.07"}, "saddle of the hop": {"energy_over_the_lowest_site_eV": 0.604, "nearest_neighbours_A": "1 Ir at 2.27, 1 Ir at 2.37, 1 I at 2.71", "height_over_the_clean_slab's_outermost_atom_A": -0.38, "most_displaced_atom_of_the_slab": "I, by 1.91 Å, with its neighbours 1 Ir at 2.75, 1 Mo at 2.87 Å", "adatom's_Bader_charge_e": 1.05, "adatom's_Hirshfeld_moment_muB": 0.0, "change_in_the_work_function_eV": 0.27, "adatom's_rough_share_of_the_motion_along_the_path": 0.01, "atoms_around_the_adatom_A": "Mo 0.00 0.00 0.00; Ir 0.95 0.97 -1.82; Ir -0.54 -1.50 -1.76; I 2.10 -1.31 1.08; Ir -1.89 0.93 -1.85; I -0.67 2.65 0.88; Ir 2.23 -1.46 -1.76; I -3.57 -0.26 0.53; Ir -0.53 3.28 -1.79; Ir -3.25 -1.47 -1.85; Ir -0.52 0.13 -4.06; Ir 3.59 0.90 -1.89"}, "other site 1": {"energy_over_the_lowest_site_eV": 0.286, "nearest_neighbours_A": "1 Ir at 2.33, 1 Ir at 2.36, 1 I at 2.67", "height_over_the_clean_slab's_outermost_atom_A": -0.35, "most_displaced_atom_of_the_slab": "I, by 1.77 Å, with its neighbours 1 Ir at 2.72, 1 Mo at 3.00 Å", "adatom's_Bader_charge_e": 1.06, "adatom's_Hirshfeld_moment_muB": 0.0, "change_in_the_work_function_eV": 0.26, "atoms_around_the_adatom_A": "Mo 0.00 0.00 0.00; Ir -0.86 1.09 -1.87; Ir 0.59 -1.41 -1.80; I -2.16 -1.17 1.05; I 2.80 -0.11 0.54; Ir 1.97 1.05 -1.84; I 0.32 2.86 0.85; Ir -2.18 -1.33 -1.79; Ir 0.56 3.40 -1.81; Ir 3.31 -1.34 -1.86; Ir 0.58 0.25 -4.09; Ir -3.52 1.04 -1.92; Ir -0.78 -3.65 -1.88"}}, "in_the_other_searches": {"RPBE": {"lowest site": {"nearest_neighbours_A": "2 Ir at 2.40, 1 I at 2.71", "size_of_the_adatom's_moment_muB": 0.0}}}, "clean_surface": {"work_function_eV": {"r²SCAN+rVV10": 4.22, "PBEsol": 4.06, "RPBE": 4.12}, "largest_Hirshfeld_moment_of_an_atom_muB": {"r²SCAN+rVV10": 0.29, "PBEsol": 0.0, "RPBE": 0.0}}, "free_atom": {"moment_muB": {"r²SCAN+rVV10": 6.0, "PBEsol": 6.0, "RPBE": 6.0}}, "notes_on_the_results": {"doubts": ["The search met a structure in which the atom has gone beneath the surface, or displaced or reacted with its atoms, and which is 0.44 eV lower in RPBE. So any barriers are those of a metastable adatom, and the barrier to that structure, which wasn't calculated, may be lower.", "The clean slab is magnetic in r²SCAN+rVV10 (up to 0.29 μB on an atom), but not in PBEsol and RPBE. That magnetism may be an error of the functional, which its values then carry."]}, "run_times": ["r²SCAN+rVV10 relaxation of a bulk metal in the DFT code (1 atoms): 12 s on 8 vCPUs (AMD EPYC).", "r²SCAN+rVV10 relaxation of a clean slab (68 atoms): 824 s on 16 vCPUs (AMD EPYC).", "search for sites and paths on the learned potential PET-MAD-S v1.6.0 (69 atoms): 844 s on 8 vCPUs (AMD EPYC).", "r²SCAN+rVV10 single points that steer the search in the DFT code, 19 runs (69 atoms): 87 to 774 s each on 16 vCPUs (AMD EPYC, AMD EPYC 9755, AMD EPYC 9R45, Intel Xeon, Intel Xeon 6975P-C).", "search for sites and paths on the learned potential PET-OMAD-S v1.0.0, corrected to the DFT points so far, 4 runs (69 atoms): 131 to 1,021 s each on 8 vCPUs (AMD EPYC).", "search for sites and paths on the learned potential PET-OMAD-S v1.0.0, corrected to the DFT points so far, 5 runs (69 atoms): 444 to 743 s each on 16 vCPUs (AMD EPYC, Intel Xeon).", "r²SCAN+rVV10 points that settle a minimum, and its search for lower states, in the DFT code, 3 runs (69 atoms): 1,407 to 2,031 s each on 16 vCPUs (AMD EPYC, Intel Xeon, Intel Xeon 6975P-C).", "r²SCAN+rVV10 points that settle a saddle, and its search for lower states, in the DFT code, 5 runs (69 atoms): 1,554 to 3,190 s each on 16 vCPUs (Intel Xeon, Intel Xeon 6975P-C).", "r²SCAN+rVV10 single point of a clean slab, with the search for lower states, in the DFT code (68 atoms): 1,442 s on 16 vCPUs (Intel Xeon).", "r²SCAN+rVV10 states of a free atom in the DFT code (1 atoms): 34 s on 8 vCPUs (AMD EPYC).", "PBEsol relaxation of a bulk metal in the DFT code (1 atoms): 8 s on 8 vCPUs (AMD EPYC).", "PBEsol relaxation of a clean slab, 2 runs (68 atoms): 41 to 474 s each on 16 vCPUs (Intel Xeon, Intel Xeon 6975P-C).", "PBEsol single point of a clean slab, with the search for lower states, in the DFT code (68 atoms): 352 s on 16 vCPUs (AMD EPYC).", "PBEsol states of a free atom in the DFT code (1 atoms): 10 s on 8 vCPUs (AMD EPYC).", "PBEsol points that settle a minimum, and its search for lower states, in the DFT code, 2 runs (69 atoms): 303 to 694 s each on 16 vCPUs (AMD EPYC 9755, Intel Xeon).", "PBEsol points that settle a saddle, and its search for lower states, in the DFT code, 2 runs (69 atoms): 496 to 895 s each on 16 vCPUs (AMD EPYC, Intel Xeon).", "RPBE relaxation of a bulk metal in the DFT code (1 atoms): 9 s on 8 vCPUs (AMD EPYC).", "RPBE relaxation of a clean slab, 2 runs (68 atoms): 37 to 533 s each on 16 vCPUs (AMD EPYC, Intel Xeon).", "RPBE single point of a clean slab, with the search for lower states, in the DFT code (68 atoms): 428 s on 16 vCPUs (Intel Xeon 6975P-C).", "RPBE states of a free atom in the DFT code (1 atoms): 9 s on 8 vCPUs (AMD EPYC).", "RPBE points that settle a minimum, and its search for lower states, in the DFT code, 5 runs (69 atoms): 410 to 698 s each on 16 vCPUs (AMD EPYC, Intel Xeon).", "RPBE points that settle a saddle, and its search for lower states, in the DFT code, 2 runs (69 atoms): 135 to 800 s each on 16 vCPUs (AMD EPYC, Intel Xeon).", "RPBE single points that steer the search in the DFT code, 4 runs (69 atoms): 64 to 485 s each on 16 vCPUs (AMD EPYC, Intel Xeon).", "r²SCAN+rVV10 relaxation of a clean slab (68 atoms): 17 s on one H100.", "r²SCAN+rVV10 single point of a clean slab, with the search for lower states, in the DFT code (68 atoms): 56 s on one H100.", "PBEsol relaxation of a clean slab (68 atoms): 14 s on one H100.", "PBEsol single point of a clean slab, with the search for lower states, in the DFT code (68 atoms): 19 s on one H100.", "RPBE relaxation of a clean slab (68 atoms): 20 s on one H100.", "RPBE single point of a clean slab, with the search for lower states, in the DFT code (68 atoms): 20 s on one H100."]}